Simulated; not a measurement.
{"material": "amorphous SiO₂/largely crystalline HfO₂ with an oxide layer of 75% Ac and 25% Gd", "family": "dipole layers between amorphous silica and largely crystalline hafnia", "design": {"dopant": "Gd", "codopant": "Ac", "share": 75}, "added_cations_1e14_per_cm2": {"Ac": 5.44, "Gd": 1.81}, "method": "Learned potentials made this structure. NEP89 quenched the two films, and PET-MAD relaxed them, and then, with every mass set to 25 u, melted the middle of the stack at 5000 K, held it at 3200 K for 4.5 ps, cooled it to 1400 K in 9 ps and then to 100 K, and relaxed it. r²SCAN in VASP at 420 eV (PAW, Γ point, dipole correction) then relaxed it for up to 12 steps, towards 0.12 eV/Å. Atoms tagged 0 stayed where the potentials put them, and those tagged 2 moved as one body. A threshold shift is the vacuum step of a blank, which is the same stack with a layer of HfO₂, less this stack's. The learned potential is poor for open 4f shells, so it melted Y in place of Gd, and only the DFT relaxation tells the two apart. There Gd is trivalent, with its 4f electrons held in the core, so their levels are left out of the gap. Our DFT code has no PAW file of Eu, Gd or Yb with 4f in the core, so VASP calculated these cells. The undoped ones are our DFT code's.", "check_against_measurements": "This method missed its check: for six elements, differences between mean shifts were 0.32 V off, where 0.25 was allowed and predicting no change gives 0.44. That supports a large change's direction, and not its size. The other quantities are unchecked. No measured shift was compared for Ac. Measured with Gd alone, in other stacks: about −0.35 V from a cap of unknown dose, though +0.11 V without the gate's silicon overlayer (Caraveo-Frescas et al., Applied Physics Letters, 2012).", "limits": "There is no silicon channel, gate metal or fixed charge, and the layer was put at the interface by hand. The potentials have no explicit long-range electrostatics. PET-MAD's energies favour large dipoles more than r²SCAN's do, so it probably exaggerates differences between layers. The slab's free faces can set its gap. The melt's height is fixed by an assumed volume for each oxide, which the added thickness mostly repeats.", "note": "This is one small glass. Its step scatters from glass to glass by 0.6 to 1.2 V, depending on the layer, so only the mean of many is a prediction. A state's shares are of its weight inside VASP's PAW spheres, and another division would give other shares.", "zero_of_the_shifts": "The blank only adds HfO₂ to HfO₂, which should shift nothing, yet its vacuum step lies 0.26 ± 0.05 V from that of the stack with no layer, for an unknown cause. So the zero of these shifts is unsure by about that much, and those from the blank were mostly more negative than the measured ones.", "threshold_shift_of_all_cells_V": {"mean": -0.62, "standard_error": 0.065, "cells": 128, "mean_from_the_stack_with_no_layer": -0.355}, "r2SCAN": {"vacuum_step_hafnia_less_silica_eV": -0.82, "slab_gap_eV": 4.121, "highest_filled_state_shares": {"O": 0.85, "Si": 0.0, "Hf": 0.03, "Ac": 0.11, "Gd": 0.01}, "lowest_empty_state_shares": {"O": 0.14, "Si": 0.0, "Hf": 0.86, "Ac": 0.0, "Gd": 0.0}, "threshold_shift_V": -0.798, "largest_force_left_eV_per_angstrom": 0.614, "dopants": {"Ac": {"effective_coordination_number": 5.36, "oxygen_bond_angstrom": 2.514, "share_of_its_oxygens_on_Si": 0.6, "share_of_its_oxygens_on_Hf": 0.4}, "Gd": {"effective_coordination_number": 4.26, "oxygen_bond_angstrom": 2.234, "share_of_its_oxygens_on_Si": 0.6, "share_of_its_oxygens_on_Hf": 0.2}}, "Si_O_Si_bridges": 39, "oxygens_on_one_Si": 18, "O_O_bonds": 0}, "structure_from_the_learned_potentials": {"cell_angstrom": [10.5, 10.5, 30.0], "elements": "O O O O O O Si Si O Si Si O Si Si O O O Si O O O O O Si O Si O O O O O O Si O O Si Si Si O Si O O O O Si O O O Si O O Si Si Si O Si O O O Si O Si O O O Si O O O Si O O O Hf O Hf O O Hf O O O O O Hf Hf O O O O O O Hf O Hf O O O O Hf O O O O O O Hf Hf Hf Hf O O Hf O O O Hf Hf O O O Hf O O O Hf Hf Hf O Hf O O O Hf Hf O O Hf O O O O O Hf O O Ac Gd Ac O O O Ac O Ac O O Gd Ac O O O Ac O", "tags": "01001011010111000000111110000110010111011001010100001110001000111111111121122112221212221211211211112221111212112222212221212222212112111211211111111111111111111111", "positions_angstrom": [[6.141, 8.973, 7.452], [0.388, 0.694, 16.709], [9.391, 1.949, 9.211], [10.166, 5.298, 6.405], [0.78, 7.714, 10.02], [6.963, 2.756, 8.564], [8.361, 3.198, 9.27], [2.9, 9.9, 15.168], [1.742, 6.793, 5.633], [4.373, 8.634, 10.605], [8.683, 5.002, 7.012], [8.722, 0.268, 11.26], [1.544, 2.791, 12.224], [9.165, 5.57, 17.377], [5.403, 3.307, 6.606], [3.148, 7.397, 7.81], [1.824, 9.548, 8.135], [3.17, 6.574, 6.406], [3.683, 3.306, 8.584], [4.172, 9.455, 9.201], [0.137, 2.118, 12.374], [2.846, 1.983, 12.819], [0.955, 2.512, 15.101], [3.447, 3.559, 10.171], [5.331, 7.386, 10.165], [0.199, 6.823, 6.156], [8.494, 9.266, 6.728], [4.538, 7.1, 5.677], [6.724, 8.22, 5.156], [8.226, 6.611, 10.861], [4.875, 3.578, 13.753], [7.877, 6.436, 6.79], [0.592, 8.653, 8.722], [3.611, 5.228, 10.42], [10.077, 9.801, 9.205], [9.028, 0.41, 9.688], [1.044, 4.117, 14.644], [5.367, 10.048, 13.132], [7.638, 0.006, 8.966], [7.702, 5.207, 11.349], [6.743, 9.408, 13.69], [3.407, 5.007, 6.657], [8.854, 4.558, 8.585], [10.413, 6.633, 12.711], [5.357, 8.448, 6.095], [10.039, 4.786, 14.658], [4.016, 9.436, 6.437], [9.4, 0.7, 14.617], [8.147, 7.855, 5.946], [7.968, 3.675, 6.326], [6.979, 1.038, 6.618], [7.304, 10.127, 7.439], [4.424, 2.449, 12.742], [5.135, 5.822, 10.029], [0.921, 2.392, 18.941], [4.506, 4.257, 7.573], [0.11, 7.644, 7.558], [5.345, 5.358, 8.486], [6.441, 3.268, 17.501], [3.329, 9.028, 7.885], [9.567, 7.525, 5.178], [6.842, 2.643, 6.954], [8.183, 3.694, 10.809], [4.1, 9.656, 14.066], [8.49, 7.15, 14.273], [0.42, 0.908, 15.07], [3.141, 8.012, 11.408], [6.986, 9.903, 17.221], [6.106, 5.104, 11.095], [9.346, 5.902, 13.704], [1.528, 4.242, 13.046], [1.934, 3.29, 10.686], [10.359, 3.637, 24.842], [3.478, 9.243, 19.549], [6.826, 8.054, 20.955], [10.357, 10.327, 23.316], [5.108, 9.209, 23.029], [6.886, 5.434, 21.028], [5.191, 6.808, 20.708], [5.107, 6.487, 22.83], [5.108, 3.957, 23.02], [6.855, 3.638, 24.839], [3.445, 5.363, 21.192], [8.607, 9.212, 23.024], [4.952, 1.368, 20.783], [6.857, 5.076, 23.31], [10.36, 6.443, 24.782], [10.355, 1.194, 24.793], [8.351, 2.941, 19.572], [1.606, 9.207, 23.025], [1.691, 5.105, 19.293], [3.148, 2.512, 20.736], [1.606, 7.735, 24.413], [3.295, 0.037, 21.198], [3.565, 4.078, 19.576], [8.608, 3.962, 23.028], [8.619, 0.213, 19.1], [2.064, 7.865, 18.908], [3.297, 3.253, 17.765], [6.855, 9.504, 19.211], [5.115, 1.236, 22.832], [8.607, 6.49, 22.827], [3.354, 8.883, 24.844], [6.863, 0.421, 21.066], [3.416, 7.87, 21.026], [2.095, 0.193, 18.898], [6.818, 4.306, 19.127], [1.607, 2.488, 24.418], [8.556, 6.916, 20.652], [5.107, 7.736, 24.416], [10.352, 5.354, 21.158], [9.84, 4.08, 17.47], [10.359, 5.074, 23.31], [3.358, 6.441, 24.786], [1.612, 6.484, 22.828], [10.356, 8.884, 24.841], [3.357, 10.321, 23.315], [2.154, 1.662, 17.446], [6.856, 6.444, 24.785], [6.858, 8.885, 24.842], [8.608, 1.242, 22.832], [1.472, 1.321, 20.691], [1.609, 3.955, 23.024], [10.402, 0.054, 21.129], [3.358, 3.635, 24.841], [3.358, 5.073, 23.311], [8.606, 7.74, 24.412], [5.109, 2.49, 24.414], [3.36, 1.193, 24.785], [8.786, 1.319, 20.762], [1.603, 1.235, 22.835], [5.009, 0.179, 19.208], [5.107, 8.144, 18.988], [6.858, 10.328, 23.317], [10.312, 3.998, 19.583], [8.217, 8.024, 18.882], [5.097, 6.27, 15.85], [8.608, 2.489, 24.419], [5.498, 3.137, 20.095], [10.403, 7.783, 20.479], [6.862, 1.195, 24.793], [5.029, 5.476, 19.034], [8.188, 4.962, 12.909], [1.623, 6.675, 20.677], [3.261, 0.652, 16.14], [4.524, 2.82, 11.119], [8.299, 2.11, 12.979], [5.968, 4.217, 15.577], [2.956, 6.431, 16.939], [2.67, 8.569, 16.024], [5.462, 1.184, 12.989], [8.708, 5.505, 19.075], [6.779, 7.893, 15.906], [7.701, 5.629, 16.679], [8.637, 8.511, 12.148], [10.152, 6.807, 17.123], [1.483, 10.365, 14.421], [1.709, 6.481, 11.4], [10.412, 8.947, 18.28], [10.39, 2.621, 21.122], [7.52, 2.811, 15.033], [2.049, 4.894, 15.544], [8.271, 1.734, 16.965], [5.26, 9.56, 11.585]]}, "structure_after_r2SCAN": {"cell_angstrom": [10.5, 10.5, 30.0], "elements": "O O O O O O Si Si O Si Si O Si Si O O O Si O O O O O Si O Si O O O O O O Si O O Si Si Si O Si O O O O Si O O O Si O O Si Si Si O Si O O O Si O Si O O O Si O O O Si O O O Hf O Hf O O Hf O O O O O Hf Hf O O O O O O Hf O Hf O O O O Hf O O O O O O Hf Hf Hf Hf O O Hf O O O Hf Hf O O O Hf O O O Hf Hf Hf O Hf O O O Hf Hf O O Hf O O O O O Hf O O Ac Gd Ac O O O Ac O Ac O O Gd Ac O O O Ac O", "tags": "01001011010111000000111110000110010111011001010100001110001000111111111121122112221212221211211211112221111212112222212221212222212112111211211111111111111111111111", "positions_angstrom": [[6.141, 8.973, 7.452], [1.117, 1.234, 16.88], [9.391, 1.949, 9.211], [10.166, 5.298, 6.405], [0.805, 7.717, 10.014], [6.963, 2.756, 8.564], [8.36, 3.195, 9.287], [3.408, 10.31, 15.29], [1.742, 6.793, 5.633], [4.462, 8.681, 10.625], [8.683, 5.002, 7.012], [8.778, 0.319, 11.269], [1.69, 2.805, 12.208], [10.049, 6.15, 17.591], [5.403, 3.307, 6.606], [3.148, 7.397, 7.81], [1.824, 9.548, 8.135], [3.17, 6.574, 6.406], [3.683, 3.306, 8.584], [4.172, 9.455, 9.201], [0.293, 2.161, 12.453], [3.014, 2.019, 12.77], [1.586, 2.918, 15.13], [3.508, 3.554, 10.166], [5.349, 7.398, 10.132], [0.199, 6.823, 6.156], [8.494, 9.266, 6.728], [4.538, 7.1, 5.677], [6.724, 8.22, 5.156], [8.316, 6.576, 10.84], [4.952, 3.654, 13.712], [7.877, 6.436, 6.79], [0.592, 8.653, 8.722], [3.668, 5.225, 10.419], [10.077, 9.801, 9.205], [9.034, 0.419, 9.696], [1.392, 4.44, 14.524], [5.661, 10.164, 13.086], [7.638, 0.006, 8.966], [7.781, 5.195, 11.377], [7.105, 9.646, 13.606], [3.407, 5.007, 6.657], [8.854, 4.558, 8.585], [10.53, 6.673, 12.716], [5.357, 8.448, 6.095], [10.288, 4.841, 14.643], [4.016, 9.436, 6.437], [9.93, 1.225, 14.904], [8.147, 7.855, 5.946], [7.968, 3.675, 6.326], [6.979, 1.038, 6.618], [7.304, 10.127, 7.439], [4.577, 2.52, 12.687], [5.195, 5.826, 10.046], [1.91, 2.97, 19.016], [4.506, 4.257, 7.573], [0.11, 7.644, 7.558], [5.345, 5.358, 8.486], [7.148, 3.773, 17.595], [3.329, 9.028, 7.885], [9.567, 7.525, 5.178], [6.842, 2.643, 6.954], [8.178, 3.663, 10.825], [4.472, 9.824, 14.142], [8.623, 7.127, 14.319], [0.982, 1.369, 15.233], [3.212, 8.107, 11.432], [7.731, 10.191, 17.303], [6.171, 5.161, 11.144], [9.485, 5.91, 13.713], [1.713, 4.342, 12.882], [2.012, 3.2, 10.632], [11.298, 4.203, 24.852], [4.384, 9.734, 19.576], [7.702, 8.588, 21.03], [11.296, 10.894, 23.327], [6.047, 9.775, 23.04], [7.814, 5.977, 21.048], [6.107, 7.316, 20.732], [6.046, 7.053, 22.84], [6.047, 4.524, 23.03], [7.795, 4.204, 24.85], [4.371, 5.853, 21.19], [9.546, 9.779, 23.034], [5.882, 1.924, 20.789], [7.796, 5.642, 23.321], [11.299, 7.01, 24.792], [11.294, 1.76, 24.804], [9.255, 3.502, 19.617], [2.546, 9.774, 23.035], [2.635, 5.634, 19.289], [4.085, 3.042, 20.702], [2.546, 8.301, 24.424], [4.215, 0.574, 21.214], [4.531, 4.606, 19.551], [9.547, 4.529, 23.038], [9.423, 0.751, 19.122], [2.95, 8.366, 18.999], [4.143, 3.772, 17.616], [7.733, 9.961, 19.296], [6.054, 1.803, 22.843], [9.546, 7.056, 22.838], [4.294, 9.45, 24.854], [7.778, 0.958, 21.133], [4.35, 8.397, 21.068], [3.001, 0.714, 18.926], [7.762, 4.905, 19.04], [2.546, 3.055, 24.429], [9.472, 7.48, 20.745], [6.046, 8.303, 24.427], [11.385, 5.84, 21.234], [10.812, 4.704, 17.562], [11.299, 5.64, 23.321], [4.297, 7.007, 24.796], [2.551, 7.051, 22.838], [11.295, 9.451, 24.851], [4.296, 10.888, 23.326], [2.905, 2.124, 17.488], [7.796, 7.01, 24.795], [7.797, 9.452, 24.853], [9.548, 1.808, 22.843], [2.408, 1.859, 20.726], [2.548, 4.522, 23.034], [11.319, 0.6, 21.115], [4.298, 4.201, 24.851], [4.298, 5.64, 23.321], [9.546, 8.306, 24.423], [6.048, 3.056, 24.425], [4.299, 1.759, 24.795], [9.678, 1.865, 20.759], [2.543, 1.802, 22.846], [5.921, 0.696, 19.253], [6.021, 8.644, 19.035], [7.797, 10.894, 23.328], [11.228, 4.51, 19.67], [9.164, 8.551, 19.035], [5.523, 6.33, 15.945], [9.547, 3.056, 24.43], [6.413, 3.68, 20.09], [11.335, 8.288, 20.613], [7.801, 1.761, 24.803], [5.956, 6.006, 19.096], [8.374, 4.945, 12.902], [2.556, 7.193, 20.701], [3.937, 1.159, 16.065], [4.651, 2.869, 11.06], [8.431, 2.133, 13.111], [5.805, 4.121, 15.747], [3.248, 6.767, 16.881], [3.178, 9.12, 16.341], [5.672, 1.294, 12.868], [9.766, 6.048, 19.282], [7.194, 8.016, 16.145], [8.454, 6.167, 17.253], [8.818, 8.512, 12.08], [10.997, 7.375, 17.158], [1.959, 10.737, 14.603], [1.824, 6.516, 11.449], [11.306, 9.555, 18.407], [11.307, 3.126, 21.158], [7.495, 2.843, 15.108], [2.381, 5.498, 15.138], [8.692, 2.036, 16.986], [5.407, 9.557, 11.595]]}, "run_times": ["melt and quench of 2 cells with the learned potential PET-MAD, 64 runs (164 atoms): 2,941 to 5,178 s each on 4 vCPUs (AMD EPYC, Intel Xeon).", "r²SCAN relaxation in VASP, 128 runs (164 atoms): 1,108 to 4,688 s each on 16 vCPUs (AMD EPYC, Intel Xeon).", "HSE06 single point in VASP, 4 runs (164 atoms): 1,620 to 2,258 s each on 16 vCPUs (AMD EPYC, Intel Xeon)."]}